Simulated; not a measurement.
{"series": "Permittivity and gap: perovskite KNbO₃, as a (hkl) film at +2% biaxial strain", "what_changes": "the film's plane", "about": "These values are gathered from the members' own records, and the series may have further members that aren't given here. A pair of members is compared in the methods that have both. The methods disagree on it if two put it in opposite orders, each by more than any stated margin, and it's otherwise too close to tell if one is within that margin. Signs are counted likewise. A percentage is null where the mean size is within the margin. Agreement between methods doesn't show that they're right.", "quantities": [{"quantity": "1000 over the static permittivity normal to the film", "methods_and_checks": ["DFT in VASP at 0 K, in small ordered cells, from structures that the learned potential PET-MAD proposed. Each functional has its own relaxations. A ferroelectric cell's permittivity is that of one frozen domain. So a dopant or strain that makes it more polar can lower it here, and yet raise it at room temperature, by bringing the Curie point nearer. No such permittivity has a check against measurements. Of the checks against measurements that bear on such cells, r²SCAN+rVV10 passed 2 and missed 3, as the members' records say."], "members": [{"member": "(001)", "note": "By formal charges, its ions' shifts give a polarisation in µC/cm² of 31.7 in r²SCAN+rVV10, 31.4 in PBEsol and 28.5 in the LDA. Its own record lists a doubt.", "r²SCAN+rVV10": 9.8, "PBEsol": 9.9, "LDA": 12.8}, {"member": "(110)", "note": "By formal charges, its ions' shifts give a polarisation in µC/cm² of 30.1 in r²SCAN+rVV10, 29.6 in PBEsol and 24.9 in the LDA. Its own record lists a doubt.", "r²SCAN+rVV10": 24.2, "PBEsol": 22.0, "LDA": 11.0}, {"member": "(111)", "note": "By formal charges, its ions' shifts give a polarisation in µC/cm² of 30 in r²SCAN+rVV10, 29.5 in PBEsol and 24.7 in the LDA. Its own record lists a doubt.", "r²SCAN+rVV10": 33.7, "PBEsol": 31.7, "LDA": 21.3}], "agreement": {"margin": 0.4, "all methods": {"on_each_member's_sign": {"agree": 3, "disagree": 0}, "on_each_pair's_order": {"agree": 2, "disagree": 1}}, "PBEsol against r²SCAN+rVV10": {"on_each_member's_sign": {"agree": 3, "disagree": 0}, "on_each_pair's_order": {"agree": 3, "disagree": 0}, "mean_difference": -1.37, "mean_absolute_difference_as_percent_of_the_mean_size": 6.4, "mean_absolute_difference_in_changes_between_members_as_percent_of_their_mean_size": 9.6}, "LDA against r²SCAN+rVV10": {"on_each_member's_sign": {"agree": 3, "disagree": 0}, "on_each_pair's_order": {"agree": 2, "disagree": 1}, "mean_difference": -7.53, "mean_absolute_difference_as_percent_of_the_mean_size": 42.2, "mean_absolute_difference_in_changes_between_members_as_percent_of_their_mean_size": 67.8}}}, {"quantity": "1000 over the mean static permittivity", "methods_and_checks": ["DFT in VASP at 0 K, in small ordered cells, from structures that the learned potential PET-MAD proposed. Each functional has its own relaxations. A ferroelectric cell's permittivity is that of one frozen domain. So a dopant or strain that makes it more polar can lower it here, and yet raise it at room temperature, by bringing the Curie point nearer. No such permittivity has a check against measurements. Of the checks against measurements that bear on such cells, r²SCAN+rVV10 passed 2 and missed 3, as the members' records say."], "members": [{"member": "(001)", "note": "By formal charges, its ions' shifts give a polarisation in µC/cm² of 31.7 in r²SCAN+rVV10, 31.4 in PBEsol and 28.5 in the LDA. Its own record lists a doubt.", "r²SCAN+rVV10": 21.2, "PBEsol": 21.1, "LDA": 23.0}, {"member": "(110)", "note": "By formal charges, its ions' shifts give a polarisation in µC/cm² of 30.1 in r²SCAN+rVV10, 29.6 in PBEsol and 24.9 in the LDA. Its own record lists a doubt.", "r²SCAN+rVV10": 31.1, "PBEsol": 28.3, "LDA": 15.1}, {"member": "(111)", "note": "By formal charges, its ions' shifts give a polarisation in µC/cm² of 30 in r²SCAN+rVV10, 29.5 in PBEsol and 24.7 in the LDA. Its own record lists a doubt.", "r²SCAN+rVV10": 34.4, "PBEsol": 32.2, "LDA": 20.7}], "agreement": {"margin": 0.4, "all methods": {"on_each_member's_sign": {"agree": 3, "disagree": 0}, "on_each_pair's_order": {"agree": 1, "disagree": 2}}, "PBEsol against r²SCAN+rVV10": {"on_each_member's_sign": {"agree": 3, "disagree": 0}, "on_each_pair's_order": {"agree": 3, "disagree": 0}, "mean_difference": -1.7, "mean_absolute_difference_as_percent_of_the_mean_size": 5.9, "mean_absolute_difference_in_changes_between_members_as_percent_of_their_mean_size": 20.5}, "LDA against r²SCAN+rVV10": {"on_each_member's_sign": {"agree": 3, "disagree": 0}, "on_each_pair's_order": {"agree": 1, "disagree": 2}, "mean_difference": -9.3, "mean_absolute_difference_as_percent_of_the_mean_size": 36.3, "mean_absolute_difference_in_changes_between_members_as_percent_of_their_mean_size": 134.8}}}, {"quantity": "the permittivity between fields of ±1 MV/cm normal to the film", "methods_and_checks": ["DFT in VASP at 0 K, in small ordered cells, from structures that the learned potential PET-MAD proposed. Each functional has its own relaxations. Of the checks against measurements that bear on such cells, r²SCAN+rVV10 passed none and missed 1, as the members' records say."], "members": [{"member": "(001)", "note": "Its own record lists a doubt.", "r²SCAN+rVV10": 93.1, "PBEsol": 92.4, "LDA": 74.7}, {"member": "(110)", "note": "The field switches it in the LDA. Its own record lists a doubt.", "r²SCAN+rVV10": 42.4, "PBEsol": 46.7, "LDA": 307.0}, {"member": "(111)", "note": "Its own record lists a doubt.", "r²SCAN+rVV10": 29.6, "PBEsol": 31.5, "LDA": 47.8}], "agreement": {"margin": 2.2, "all methods": {"on_each_member's_sign": {"agree": 3, "disagree": 0}, "on_each_pair's_order": {"agree": 2, "disagree": 1}}, "PBEsol against r²SCAN+rVV10": {"on_each_member's_sign": {"agree": 3, "disagree": 0}, "on_each_pair's_order": {"agree": 3, "disagree": 0}, "mean_difference": 1.83, "mean_absolute_difference_as_percent_of_the_mean_size": 4.2, "mean_absolute_difference_in_changes_between_members_as_percent_of_their_mean_size": 7.9}, "LDA against r²SCAN+rVV10": {"on_each_member's_sign": {"agree": 3, "disagree": 0}, "on_each_pair's_order": {"agree": 2, "disagree": 1}, "mean_difference": 88.1, "mean_absolute_difference_as_percent_of_the_mean_size": 182.4, "mean_absolute_difference_in_changes_between_members_as_percent_of_their_mean_size": 445.7}}}, {"quantity": "the gap, in eV", "methods_and_checks": ["DFT in VASP at 0 K, in small ordered cells, from structures that the learned potential PET-MAD proposed. Each functional has its own relaxations, but for the hybrids and any G₀W₀, which are on the r²SCAN+rVV10 structures. Of the checks against measurements that bear on such cells, HSE06 passed 1 and missed none, as the members' records say."], "members": [{"member": "(001)", "note": "Its own record lists a doubt.", "r²SCAN+rVV10": 2.59, "PBEsol": 2.15, "LDA": 2.02, "HSE06": 3.56, "dielectric-dependent hybrid": 3.82, "G₀W₀": 3.91}, {"member": "(110)", "note": "Its own record lists a doubt.", "r²SCAN+rVV10": 2.65, "PBEsol": 2.19, "LDA": 1.87, "HSE06": 3.61, "dielectric-dependent hybrid": 3.86}, {"member": "(111)", "note": "Its own record lists a doubt.", "r²SCAN+rVV10": 2.78, "PBEsol": 2.33, "LDA": 2.04, "HSE06": 3.75, "dielectric-dependent hybrid": 4.0, "G₀W₀": 4.11}], "agreement": {"margin": 0.02, "all methods": {"on_each_member's_sign": {"agree": 3, "disagree": 0}, "on_each_pair's_order": {"agree": 1, "disagree": 1, "too_close_to_tell": 1}}, "PBEsol against r²SCAN+rVV10": {"on_each_member's_sign": {"agree": 3, "disagree": 0}, "on_each_pair's_order": {"agree": 3, "disagree": 0}, "mean_difference": -0.45, "mean_absolute_difference_as_percent_of_the_mean_size": 16.8, "mean_absolute_difference_in_changes_between_members_as_percent_of_their_mean_size": 10.5}, "LDA against r²SCAN+rVV10": {"on_each_member's_sign": {"agree": 3, "disagree": 0}, "on_each_pair's_order": {"agree": 1, "disagree": 1, "too_close_to_tell": 1}, "mean_difference": -0.697, "mean_absolute_difference_as_percent_of_the_mean_size": 26.1, "mean_absolute_difference_in_changes_between_members_as_percent_of_their_mean_size": 110.5}, "HSE06 against r²SCAN+rVV10": {"on_each_member's_sign": {"agree": 3, "disagree": 0}, "on_each_pair's_order": {"agree": 3, "disagree": 0}, "mean_difference": 0.967, "mean_absolute_difference_as_percent_of_the_mean_size": 36.2, "mean_absolute_difference_in_changes_between_members_as_percent_of_their_mean_size": 5.3}, "dielectric-dependent hybrid against r²SCAN+rVV10": {"on_each_member's_sign": {"agree": 3, "disagree": 0}, "on_each_pair's_order": {"agree": 3, "disagree": 0}, "mean_difference": 1.22, "mean_absolute_difference_as_percent_of_the_mean_size": 45.6, "mean_absolute_difference_in_changes_between_members_as_percent_of_their_mean_size": 10.5}, "G₀W₀ against r²SCAN+rVV10": {"on_each_member's_sign": {"agree": 2, "disagree": 0}, "on_each_pair's_order": {"agree": 1, "disagree": 0}, "mean_difference": 1.33, "mean_absolute_difference_as_percent_of_the_mean_size": 49.3, "mean_absolute_difference_in_changes_between_members_as_percent_of_their_mean_size": 5.3}}}]}